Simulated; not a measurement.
{"formula": "CrPd5Au2", "space_group": "I4/mmm", "property": "plasma frequency and Fermi velocity", "method": {"name": "r²SCAN", "program": "The DFT code and BoltzTraP2 26.3.1", "known_error": "In our tests on 28 metals, its plasma frequencies missed the measured ones by 13% in the median and were mostly too high, most of all in the magnets Fe and FeSn, at 1.7 and 2.6 times the measured."}, "notes": ["BoltzTraP2 interpolated the bands from 15376 irreducible k-points. The sums over the Fermi surface are at 300 K, without spin–orbit coupling. The plasma frequency is Drude's, unscreened. All electrons are taken to have one mean free path λ, which isn't calculated. Correlations that make electrons heavier are left out.", "These are the figures of the magnetic order that is given, and can change much with that order.", "The remaining notes are on the crystal's structure and ground state.", "r²SCAN puts the magnetic metals Cr, Fe and Co too low in energy beside many of their compounds, so one that has been made can seem unstable, most of all where that element is among its competing phases.", "r²SCAN can give a metal moments that are too large, or that the real one lacks, and can choose the wrong order."], "structure": {"cell": {"a": 5.631, "c": 7.829}, "sites": [["Cr", "2a", 0, 0, 0], ["Pd", "2b", 0, 0, 0.5], ["Pd", "8f", 0.25, 0.25, 0.25], ["Au", "4c", 0, 0.5, 0]], "relaxed_in": "r²SCAN", "starting_structure": "a calculated one from the Alexandria database"}, "values": {"plasma_frequency_eV": 5.31, "rms_fermi_velocity_1e5_m_per_s": 4.43, "resistivity_times_mean_free_path_1e-16_ohm_m2": 9.54, "lowest_plasma_frequency_eV": 5.11, "highest_plasma_frequency_eV": 5.4, "resistivity_times_mean_free_path_along_best_axis_1e-16_ohm_m2": 9.05, "resistivity_times_mean_free_path_along_worst_axis_1e-16_ohm_m2": 10.7, "spin_polarisation_of_current_percent": 8}, "ground_state": {"method": "r²SCAN", "program": "dft", "energy_above_hull_meV_per_atom": 11, "magnetic_order": "ferromagnetic"}, "notes_on_the_results": {"notes": ["The plasma frequency is 5.40 eV in the ab plane and 5.11 along c, with a root mean square of 5.31.", "The resistivity times λ is 9.05 × 10⁻¹⁶ Ω m² in the ab plane and 10.7 along c, with a harmonic mean of 9.54.", "The mean plasma frequency is 3.90 eV for the majority spin and 3.59 eV for the minority spin, which add in squares. In these sums the two spins have 0.57 and 0.29 states per eV and atom, with root-mean-square velocities of 4.00 and 5.17 × 10⁵ m/s. With one relaxation time, the current's spin polarisation is 8%, in favour of the majority spin."]}, "run_times": {"this_property": ["r²SCAN single point with band energies, 66 runs (8 atoms, 1,024 k-points, spin-polarised): from 12 s (bands at 66 k-points) to 67 s (bands at 450 k-points) on 16 vCPUs, summing to 36 min.", "BoltzTraP2, band interpolation and Boltzmann transport, 5 runs (8 atoms, 33 bands): from 33 s (66 irreducible k-points) to 1.8 min (2,601 irreducible k-points) on 4 vCPUs (Intel Xeon), summing to 4.3 min.", "BoltzTraP2, band interpolation and Boltzmann transport, 2 runs (8 atoms, 33 bands): 5.5 min (7,200 irreducible k-points) and 24 min (15,376 irreducible k-points) on 32 vCPUs (AMD EPYC).", "Together these used 26 vCPU-hours."]}}